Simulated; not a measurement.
{"formula": "K4Pa3TaN8", "space_group": "R-3m", "property": "band gap", "method": {"name": "HSE06, without phonons or spin–orbit coupling, but for the values that name the coupling", "program": "dft", "known_error": "In our three tests on gaps that end in an empty f level, HSE06 without spin–orbit coupling lay 0 to 1.1 eV above the measured optical gap."}, "notes": ["Whether the gap is direct is left open, since the calculated cell is nearly 4 copies of a smaller one, whose bands it folds together.", "The change that spin–orbit coupling makes to the gap is from HSE06 made self-consistent with it.", "The remaining notes are on the crystal's structure and ground state.", "Few compounds of Pa have been made, so a missing competing phase is likelier than usual."], "structure": {"cell": {"a": 6.965, "c": 19.159}, "sites": [["K", "3a", 0, 0, 0], ["K", "9e", 0.5, 0, 0], ["Pa", "9d", 0.5, 0, 0.5], ["Ta", "3b", 0, 0, 0.5], ["N", "6c", 0, 0, 0.2217], ["N", "18h", 0.1579, 0.8421, 0.5547]], "relaxed_in": "r²SCAN", "starting_structure": "a calculated one from the Alexandria database"}, "values": {"band_gap_eV": 2.72, "gap_type": null, "least_direct_gap_eV": null, "band_gap_with_spin_orbit_eV": 2.3}, "ground_state": {"method": "r²SCAN", "program": "dft", "energy_above_hull_meV_per_atom": 65, "band_gap_eV": 1.78, "band_gap_with_spin_orbit_eV": 1.37, "magnetic_order": "none"}, "run_times": {"this_property": ["HSE06 single point with band energies (16 atoms, 50 k-points, bands at 3 k-points): 87 s on 16 vCPUs (Intel Xeon).", "HSE06 single point (16 atoms, 16 k-points): 13 s on 16 vCPUs (Intel Xeon).", "HSE06+SOC single point (16 atoms, 16 k-points): 61 s on 16 vCPUs (AMD EPYC).", "Together these used 43 vCPU-minutes."]}}